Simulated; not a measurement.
{"material": "amorphous Ta₀.₅Y₀.₅O₁.₄₅N₀.₃₆ on 4H-SiC", "family": "amorphous insulators on GaN and silicon carbide", "design": {"channel": "4H-SiC", "host": "Ta", "guest": "Y", "share": 0.5, "nitrogen": 0.2}, "what": "one periodic stack of amorphous Ta₀.₅Y₀.₅O₁.₄₅N₀.₃₆ and 4H-SiC(0001), with two interfaces", "formula": "Ta16Y16C120H24N14O55Si120", "method": "Quenched from the melt with the learned potential PET-MAD, and partly relaxed in r²SCAN with the channel's inner planes held. The barriers use this stack's line-up, HSE06 edges for the channel, and dielectric-dependent PBE0 edges for the vibrating glass. The channel is two mirrored halves, whose backs are capped with hydrogen and face each other across a gap.", "check_against_measurements": {"summary": "Barriers for holes were compared with 18 photoemission values from three groups, mostly of simple oxides on GaN. A change of insulator within one group's values was 0.63 eV off, against 1.03 eV for predicting no change, but among the metal oxides alone it was hardly better than predicting no change. Barriers for electrons failed the same check (1.6 eV off, no better than no change), and oxynitrides, the interface's own dipole and the other properties are unchecked.", "properties": {"barrier for holes": {"bar": "missed, with an error in a change of 0.63 eV, where 0.5 was allowed and predicting no change gives 1.03", "least_change_taken_as_resolved": "0.65 eV"}}, "failed": {"barrier for electrons": "an error in a change of 1.63 eV, against a bar of 0.50 and 1.60 for predicting no change"}}, "known_limit": "Against 12 measured cases on GaN and SiC, ten of this method's conduction edges were within about 0.8 eV, as often high as low. MgO's was about 3 eV too low, and that of an oxide of Al and Ti 1.5 eV too high. So a change in the barrier for electrons between insulators was no better than predicting none.", "caveats": ["By our own rule, a cell is partly crystallised if its cations' strongest Bragg peak is over half a perfect crystal's. Glassy ones have 0.15 to 0.4 of it, and some lie between.", "The hybrid's gaps of these glasses can miss those of real films by about 2 eV either way. Silica's is 9.9 eV against a measured 8.9 (Afanas'ev and Stesmans, 2000), and MgO's barriers on GaN are 2.3 eV for holes and 0.1 for electrons, against a measured 1.2 and 2.8 (Supardan and colleagues, 2019)."], "quench_ps": 13.8, "partly_crystallised": false, "strongest_bragg_peak_of_the_cations": 0.277, "barriers_ev": {"electrons": 0.259, "holes": 1.251}, "r2scan_gap_at_one_k_point_ev": 1.441, "largest_force_left_ev_angstrom": 0.06, "structure_from_learned_potential": {"lattice_angstrom": [[9.228, 5.328, 0.0], [-9.228, 5.328, 0.0], [0.0, 0.0, 44.212]], "sites_fractional": [["Si", 0.999, 0.4981, 0.6213], ["Si", 0.1814, 0.8371, 0.6229], ["Si", 0.0047, 0.0006, 0.6211], ["Si", 0.165, 0.3345, 0.6196], ["Si", 0.3341, 0.6684, 0.6132], ["Si", 0.334, 0.1703, 0.6205], ["Si", 0.5032, 0.5009, 0.6207], ["Si", 0.6735, 0.8324, 0.6201], ["Si", 0.5073, 0.0182, 0.6209], ["Si", 0.6732, 0.343, 0.6195], ["Si", 0.8419, 0.6702, 0.6203], ["Si", 0.836, 0.1668, 0.6193], ["C", 0.167, 0.6661, 0.6057], ["C", 0.3378, 0.006, 0.6059], ["C", 0.1681, 0.1683, 0.6057], ["C", 0.3362, 0.5017, 0.6059], ["C", 0.5043, 0.8397, 0.6086], ["C", 0.5006, 0.3349, 0.6058], ["C", 0.6705, 0.6666, 0.6059], ["C", 0.8363, 0.999, 0.6057], ["C", 0.6737, 0.1742, 0.6053], ["C", 0.8388, 0.5053, 0.605], ["C", 0.0095, 0.8362, 0.6071], ["C", 0.0004, 0.3337, 0.6054], ["Si", 0.1655, 0.6663, 0.5626], ["Si", 0.3337, 0.0015, 0.5633], ["Si", 0.1665, 0.1661, 0.5631], ["Si", 0.3335, 0.4995, 0.5624], ["Si", 0.501, 0.8351, 0.5629], ["Si", 0.4999, 0.3333, 0.5632], ["Si", 0.668, 0.6665, 0.5631], ["Si", 0.8344, 0.9996, 0.563], ["Si", 0.6678, 0.1684, 0.5629], ["Si", 0.8343, 0.5009, 0.5629], ["Si", 0.0021, 0.8341, 0.5638], ["Si", 0.9994, 0.333, 0.563], ["C", 0.1667, 0.5, 0.5488], ["C", 0.3333, 0.8333, 0.5488], ["C", 0.1667, 1.0, 0.5488], ["C", 0.3333, 0.3333, 0.5488], ["C", 0.5, 0.6667, 0.5488], ["C", 0.5, 0.1667, 0.5488], ["C", 0.6667, 0.5, 0.5488], ["C", 0.8333, 0.8333, 0.5488], ["C", 0.6667, 1.0, 0.5488], ["C", 0.8333, 0.3333, 0.5488], ["C", 0.0, 0.6667, 0.5488], ["C", 0.0, 0.1667, 0.5488], ["Si", 0.1667, 0.5, 0.5059], ["Si", 0.3333, 0.8333, 0.5059], ["Si", 0.1667, 1.0, 0.5059], ["Si", 0.3333, 0.3333, 0.5059], ["Si", 0.5, 0.6667, 0.5059], ["Si", 0.5, 0.1667, 0.5059], ["Si", 0.6667, 0.5, 0.5059], ["Si", 0.8333, 0.8333, 0.5059], ["Si", 0.6667, 1.0, 0.5059], ["Si", 0.8333, 0.3333, 0.5059], ["Si", 0.0, 0.6667, 0.5059], ["Si", 0.0, 0.1667, 0.5059], ["C", 0.1667, 0.6667, 0.4917], ["C", 0.3333, 0.0, 0.4917], ["C", 0.1667, 0.1667, 0.4917], ["C", 0.3333, 0.5, 0.4917], ["C", 0.5, 0.8333, 0.4917], ["C", 0.5, 0.3333, 0.4917], ["C", 0.6667, 0.6667, 0.4917], ["C", 0.8333, 0.0, 0.4917], ["C", 0.6667, 0.1667, 0.4917], ["C", 0.8333, 0.5, 0.4917], ["C", 0.0, 0.8333, 0.4917], ["C", 0.0, 0.3333, 0.4917], ["Si", 0.1667, 0.6667, 0.449], ["Si", 0.3333, 0.0, 0.449], ["Si", 0.1667, 0.1667, 0.449], ["Si", 0.3333, 0.5, 0.449], ["Si", 0.5, 0.8333, 0.449], ["Si", 0.5, 0.3333, 0.449], ["Si", 0.6667, 0.6667, 0.449], ["Si", 0.8333, 0.0, 0.449], ["Si", 0.6667, 0.1667, 0.449], ["Si", 0.8333, 0.5, 0.449], ["Si", 0.0, 0.8333, 0.449], ["Si", 0.0, 0.3333, 0.449], ["C", 1.0, 0.5, 0.4349], ["C", 0.1667, 0.8333, 0.4349], ["C", 0.0, 0.0, 0.4349], ["C", 0.1667, 0.3333, 0.4349], ["C", 0.3333, 0.6667, 0.4349], ["C", 0.3333, 0.1667, 0.4349], ["C", 0.5, 0.5, 0.4349], ["C", 0.6667, 0.8333, 0.4349], ["C", 0.5, 1.0, 0.4349], ["C", 0.6667, 0.3333, 0.4349], ["C", 0.8333, 0.6667, 0.4349], ["C", 0.8333, 0.1667, 0.4349], ["Si", 1.0, 0.5, 0.392], ["Si", 0.1667, 0.8333, 0.392], ["Si", 0.0, 0.0, 0.392], ["Si", 0.1667, 0.3333, 0.392], ["Si", 0.3333, 0.6667, 0.392], ["Si", 0.3333, 0.1667, 0.392], ["Si", 0.5, 0.5, 0.392], ["Si", 0.6667, 0.8333, 0.392], ["Si", 0.5, 1.0, 0.392], ["Si", 0.6667, 0.3333, 0.392], ["Si", 0.8333, 0.6667, 0.392], ["Si", 0.8333, 0.1667, 0.392], ["C", 0.1667, 0.6667, 0.3778], ["C", 0.3333, 0.0, 0.3778], ["C", 0.1667, 0.1667, 0.3778], ["C", 0.3333, 0.5, 0.3778], ["C", 0.5, 0.8333, 0.3778], ["C", 0.5, 0.3333, 0.3778], ["C", 0.6667, 0.6667, 0.3778], ["C", 0.8333, 0.0, 0.3778], ["C", 0.6667, 0.1667, 0.3778], ["C", 0.8333, 0.5, 0.3778], ["C", 0.0, 0.8333, 0.3778], ["C", 0.0, 0.3333, 0.3778], ["H", 0.1667, 0.6667, 0.3536], ["H", 0.3333, 0.0, 0.3536], ["H", 0.1667, 0.1667, 0.3536], ["H", 0.3333, 0.5, 0.3536], ["H", 0.5, 0.8333, 0.3536], ["H", 0.5, 0.3333, 0.3536], ["H", 0.6667, 0.6667, 0.3536], ["H", 0.8333, 0.0, 0.3536], ["H", 0.6667, 0.1667, 0.3536], ["H", 0.8333, 0.5, 0.3536], ["H", 0.0, 0.8333, 0.3536], ["H", 0.0, 0.3333, 0.3536], ["Si", 0.9957, 0.5032, 0.0003], ["Si", 0.1655, 0.8362, 0.9989], ["Si", 0.9972, 0.0014, 0.0009], ["Si", 0.1619, 0.335, 0.9997], ["Si", 0.3369, 0.6643, 0.9999], ["Si", 0.3295, 0.1684, 0.9993], ["Si", 0.4991, 0.5005, 0.0015], ["Si", 0.6659, 0.8394, 0.0011], ["Si", 0.4943, 0.9997, 0.9987], ["Si", 0.6638, 0.3349, 0.9996], ["Si", 0.8343, 0.6723, 0.0014], ["Si", 0.8344, 0.1748, 0.9981], ["C", 0.1683, 0.6684, 0.0129], ["C", 0.3309, 0.0026, 0.0139], ["C", 0.1638, 0.169, 0.0138], ["C", 0.331, 0.498, 0.0145], ["C", 0.4981, 0.835, 0.0139], ["C", 0.4978, 0.3333, 0.0143], ["C", 0.6663, 0.671, 0.0144], ["C", 0.8324, 0.0057, 0.0139], ["C", 0.6642, 0.1672, 0.0129], ["C", 0.8299, 0.503, 0.0143], ["C", 0.0, 0.8364, 0.0147], ["C", 0.9985, 0.3376, 0.0144], ["Si", 0.1673, 0.667, 0.0564], ["Si", 0.333, 0.0006, 0.0566], ["Si", 0.1663, 0.1671, 0.0568], ["Si", 0.3323, 0.4994, 0.0572], ["Si", 0.4995, 0.8338, 0.0569], ["Si", 0.4995, 0.3328, 0.0569], ["Si", 0.6668, 0.6675, 0.0573], ["Si", 0.8331, 0.0015, 0.0569], ["Si", 0.6662, 0.1666, 0.0562], ["Si", 0.8327, 0.5004, 0.0571], ["Si", 0.0004, 0.8339, 0.0572], ["Si", 0.9997, 0.3339, 0.0569], ["C", 0.1667, 0.5, 0.0711], ["C", 0.3333, 0.8333, 0.0711], ["C", 0.1667, 1.0, 0.0711], ["C", 0.3333, 0.3333, 0.0711], ["C", 0.5, 0.6667, 0.0711], ["C", 0.5, 0.1667, 0.0711], ["C", 0.6667, 0.5, 0.0711], ["C", 0.8333, 0.8333, 0.0711], ["C", 0.6667, 1.0, 0.0711], ["C", 0.8333, 0.3333, 0.0711], ["C", 0.0, 0.6667, 0.0711], ["C", 0.0, 0.1667, 0.0711], ["Si", 0.1667, 0.5, 0.1139], ["Si", 0.3333, 0.8333, 0.1139], ["Si", 0.1667, 1.0, 0.1139], ["Si", 0.3333, 0.3333, 0.1139], ["Si", 0.5, 0.6667, 0.1139], ["Si", 0.5, 0.1667, 0.1139], ["Si", 0.6667, 0.5, 0.1139], ["Si", 0.8333, 0.8333, 0.1139], ["Si", 0.6667, 1.0, 0.1139], ["Si", 0.8333, 0.3333, 0.1139], ["Si", 0.0, 0.6667, 0.1139], ["Si", 0.0, 0.1667, 0.1139], ["C", 0.1667, 0.6667, 0.1282], ["C", 0.3333, 0.0, 0.1282], ["C", 0.1667, 0.1667, 0.1282], ["C", 0.3333, 0.5, 0.1282], ["C", 0.5, 0.8333, 0.1282], ["C", 0.5, 0.3333, 0.1282], ["C", 0.6667, 0.6667, 0.1282], ["C", 0.8333, 0.0, 0.1282], ["C", 0.6667, 0.1667, 0.1282], ["C", 0.8333, 0.5, 0.1282], ["C", 0.0, 0.8333, 0.1282], ["C", 0.0, 0.3333, 0.1282], ["Si", 0.1667, 0.6667, 0.1709], ["Si", 0.3333, 0.0, 0.1709], ["Si", 0.1667, 0.1667, 0.1709], ["Si", 0.3333, 0.5, 0.1709], ["Si", 0.5, 0.8333, 0.1709], ["Si", 0.5, 0.3333, 0.1709], ["Si", 0.6667, 0.6667, 0.1709], ["Si", 0.8333, 0.0, 0.1709], ["Si", 0.6667, 0.1667, 0.1709], ["Si", 0.8333, 0.5, 0.1709], ["Si", 0.0, 0.8333, 0.1709], ["Si", 0.0, 0.3333, 0.1709], ["C", 1.0, 0.5, 0.185], ["C", 0.1667, 0.8333, 0.185], ["C", 0.0, 0.0, 0.185], ["C", 0.1667, 0.3333, 0.185], ["C", 0.3333, 0.6667, 0.185], ["C", 0.3333, 0.1667, 0.185], ["C", 0.5, 0.5, 0.185], ["C", 0.6667, 0.8333, 0.185], ["C", 0.5, 1.0, 0.185], ["C", 0.6667, 0.3333, 0.185], ["C", 0.8333, 0.6667, 0.185], ["C", 0.8333, 0.1667, 0.185], ["Si", 1.0, 0.5, 0.2278], ["Si", 0.1667, 0.8333, 0.2278], ["Si", 0.0, 0.0, 0.2278], ["Si", 0.1667, 0.3333, 0.2278], ["Si", 0.3333, 0.6667, 0.2278], ["Si", 0.3333, 0.1667, 0.2278], ["Si", 0.5, 0.5, 0.2278], ["Si", 0.6667, 0.8333, 0.2278], ["Si", 0.5, 1.0, 0.2278], ["Si", 0.6667, 0.3333, 0.2278], ["Si", 0.8333, 0.6667, 0.2278], ["Si", 0.8333, 0.1667, 0.2278], ["C", 0.1667, 0.6667, 0.2421], ["C", 0.3333, 0.0, 0.2421], ["C", 0.1667, 0.1667, 0.2421], ["C", 0.3333, 0.5, 0.2421], ["C", 0.5, 0.8333, 0.2421], ["C", 0.5, 0.3333, 0.2421], ["C", 0.6667, 0.6667, 0.2421], ["C", 0.8333, 0.0, 0.2421], ["C", 0.6667, 0.1667, 0.2421], ["C", 0.8333, 0.5, 0.2421], ["C", 0.0, 0.8333, 0.2421], ["C", 0.0, 0.3333, 0.2421], ["H", 0.1667, 0.6667, 0.2663], ["H", 0.3333, 0.0, 0.2663], ["H", 0.1667, 0.1667, 0.2663], ["H", 0.3333, 0.5, 0.2663], ["H", 0.5, 0.8333, 0.2663], ["H", 0.5, 0.3333, 0.2663], ["H", 0.6667, 0.6667, 0.2663], ["H", 0.8333, 0.0, 0.2663], ["H", 0.6667, 0.1667, 0.2663], ["H", 0.8333, 0.5, 0.2663], ["H", 0.0, 0.8333, 0.2663], ["H", 0.0, 0.3333, 0.2663], ["Ta", 0.3088, 0.9561, 0.7543], ["N", 0.0046, 0.0063, 0.6607], ["O", 0.9373, 0.5245, 0.7794], ["Y", 0.6949, 0.8365, 0.8068], ["O", 0.6568, 0.936, 0.8513], ["O", 0.7313, 0.2624, 0.8433], ["Y", 0.2954, 0.7887, 0.9336], ["Y", 0.4133, 0.8734, 0.6873], ["O", 0.5924, 0.3573, 0.9016], ["Ta", 0.9452, 0.4338, 0.6987], ["O", 0.4549, 0.7395, 0.9051], ["O", 0.4793, 0.6683, 0.8098], ["O", 0.501, 0.5068, 0.9649], ["O", 0.8644, 0.3697, 0.9066], ["O", 0.7741, 0.2216, 0.7873], ["O", 0.246, 0.8162, 0.8864], ["O", 0.2993, 0.3731, 0.8303], ["O", 0.6587, 0.3372, 0.9627], ["O", 0.847, 0.8446, 0.7132], ["O", 0.1043, 0.2031, 0.7678], ["Y", 0.1413, 0.1526, 0.9297], ["O", 0.4431, 0.0532, 0.7182], ["O", 0.3252, 0.1767, 0.6589], ["O", 0.3603, 0.658, 0.9626], ["O", 0.3353, 0.1145, 0.7786], ["Ta", 0.28, 0.5309, 0.8179], ["Y", 0.0417, 0.8026, 0.6901], ["Y", 0.0785, 0.5809, 0.8716], ["O", 0.4878, 0.9826, 0.7723], ["Ta", 0.8088, 0.8236, 0.9385], ["O", 0.2721, 0.7755, 0.7272], ["Y", 0.7772, 0.506, 0.9267], ["O", 0.4778, 0.9894, 0.9619], ["O", 0.8299, 0.1442, 0.6565], ["Ta", 0.9301, 0.822, 0.8728], ["N", 0.2125, 0.523, 0.7747], ["Ta", 0.2963, 0.009, 0.8652], ["N", 0.1017, 0.9334, 0.8483], ["Ta", 0.4665, 0.5935, 0.93], ["O", 0.942, 0.6765, 0.8946], ["O", 0.7981, 0.7632, 0.8404], ["Ta", 0.213, 0.3737, 0.7465], ["O", 0.6195, 0.4646, 0.7226], ["Ta", 0.0059, 0.3668, 0.9343], ["N", 0.2157, 0.8312, 0.66], ["Ta", 0.47, 0.8599, 0.8692], ["Y", 0.6718, 0.6386, 0.6868], ["O", 0.1497, 0.5461, 0.9171], ["N", 0.9772, 0.6035, 0.7196], ["O", 0.8545, 0.2006, 0.9615], ["N", 0.9863, 0.1338, 0.7123], ["Ta", 0.9618, 0.9904, 0.7458], ["Y", 0.9524, 0.7262, 0.8023], ["O", 0.2985, 0.1283, 0.8997], ["Y", 0.5387, 0.1435, 0.8097], ["O", 0.4055, 0.4403, 0.7657], ["O", 0.1628, 0.8329, 0.9626], ["Ta", 0.5988, 0.4871, 0.7644], ["Y", 0.4922, 0.169, 0.9316], ["O", 0.8412, 0.6889, 0.9633], ["N", 0.9887, 0.4869, 0.6591], ["O", 0.6755, 0.3628, 0.6555], ["O", 0.0061, 0.2312, 0.9064], ["O", 0.9146, 0.5656, 0.837], ["O", 0.3973, 0.9356, 0.8373], ["Y", 0.537, 0.2498, 0.6904], ["O", 0.9851, 0.9912, 0.9636], ["N", 0.5244, 0.0284, 0.8936], ["O", 0.9947, 0.9459, 0.7875], ["N", 0.6643, 0.662, 0.9157], ["O", 0.1294, 0.9628, 0.7311], ["O", 0.3221, 0.1712, 0.9622], ["O", 0.3494, 0.4258, 0.9089], ["N", 0.0543, 0.4115, 0.8313], ["Y", 0.1945, 0.1397, 0.8099], ["O", 0.6752, 0.8478, 0.963], ["Ta", 0.8314, 0.0079, 0.6841], ["O", 0.6227, 0.3688, 0.7901], ["N", 0.1665, 0.7925, 0.7786], ["Y", 0.4423, 0.3613, 0.871], ["O", 0.6823, 0.8279, 0.6576], ["O", 0.1117, 0.4429, 0.7207], ["O", 0.2973, 0.3133, 0.7141], ["Ta", 0.8842, 0.3896, 0.8143], ["Y", 0.7715, 0.1597, 0.88], ["O", 0.5035, 0.5057, 0.6573], ["O", 0.8473, 0.6785, 0.6578], ["N", 0.3871, 0.1779, 0.8406], ["Ta", 0.1169, 0.625, 0.7538], ["O", 0.1493, 0.3329, 0.9619], ["O", 0.7337, 0.6726, 0.778], ["O", 0.9775, 0.4972, 0.9636], ["N", 0.1653, 0.3329, 0.6578], ["O", 0.2999, 0.6534, 0.8519], ["Ta", 0.1678, 0.1966, 0.6809], ["O", 0.7844, 0.9671, 0.7629], ["Y", 0.6883, 0.0998, 0.7447], ["O", 0.7552, 0.2802, 0.7111], ["O", 0.5209, 0.0533, 0.657], ["O", 0.6528, 0.9521, 0.7053], ["N", 0.9239, 0.9423, 0.9044]]}, "structure_after_r2scan": {"lattice_angstrom": [[9.228, 5.328, 0.0], [-9.228, 5.328, 0.0], [0.0, 0.0, 44.212]], "sites_fractional": [["Si", 0.9974, 0.4971, 0.6213], ["Si", 0.1797, 0.8357, 0.6228], ["Si", 0.0023, 0.9991, 0.621], ["Si", 0.1636, 0.3331, 0.6197], ["Si", 0.332, 0.6671, 0.6126], ["Si", 0.3332, 0.1692, 0.6201], ["Si", 0.5012, 0.5014, 0.6203], ["Si", 0.672, 0.8311, 0.62], ["Si", 0.5053, 0.0155, 0.6211], ["Si", 0.6712, 0.3419, 0.62], ["Si", 0.8398, 0.6688, 0.62], ["Si", 0.8343, 0.1653, 0.6198], ["C", 0.1651, 0.6649, 0.6054], ["C", 0.3368, 0.0048, 0.6059], ["C", 0.1672, 0.1674, 0.6056], ["C", 0.334, 0.5006, 0.6056], ["C", 0.5029, 0.8382, 0.6085], ["C", 0.4997, 0.3347, 0.6059], ["C", 0.6694, 0.6661, 0.6056], ["C", 0.8346, 0.9987, 0.6056], ["C", 0.6721, 0.173, 0.6058], ["C", 0.8367, 0.5036, 0.6052], ["C", 0.0076, 0.8351, 0.607], ["C", 0.9989, 0.3326, 0.6056], ["Si", 0.1649, 0.6658, 0.5625], ["Si", 0.3335, 0.0014, 0.5634], ["Si", 0.1662, 0.1659, 0.5631], ["Si", 0.3329, 0.4992, 0.5622], ["Si", 0.5007, 0.8347, 0.5628], ["Si", 0.5, 0.3333, 0.5633], ["Si", 0.6679, 0.6663, 0.5631], ["Si", 0.8342, 0.9995, 0.5631], ["Si", 0.6676, 0.1684, 0.5632], ["Si", 0.8339, 0.5004, 0.5631], ["Si", 0.002, 0.834, 0.5639], ["Si", 0.999, 0.3327, 0.5631], ["C", 0.1667, 0.5, 0.5488], ["C", 0.3333, 0.8333, 0.5488], ["C", 0.1667, 1.0, 0.5488], ["C", 0.3333, 0.3333, 0.5488], ["C", 0.5, 0.6667, 0.5488], ["C", 0.5, 0.1667, 0.5488], ["C", 0.6667, 0.5, 0.5488], ["C", 0.8333, 0.8333, 0.5488], ["C", 0.6667, 1.0, 0.5488], ["C", 0.8333, 0.3333, 0.5488], ["C", 0.0, 0.6667, 0.5488], ["C", 0.0, 0.1667, 0.5488], ["Si", 0.1667, 0.5, 0.5059], ["Si", 0.3333, 0.8333, 0.5059], ["Si", 0.1667, 1.0, 0.5059], ["Si", 0.3333, 0.3333, 0.5059], ["Si", 0.5, 0.6667, 0.5059], ["Si", 0.5, 0.1667, 0.5059], ["Si", 0.6667, 0.5, 0.5059], ["Si", 0.8333, 0.8333, 0.5059], ["Si", 0.6667, 1.0, 0.5059], ["Si", 0.8333, 0.3333, 0.5059], ["Si", 0.0, 0.6667, 0.5059], ["Si", 0.0, 0.1667, 0.5059], ["C", 0.1667, 0.6667, 0.4917], ["C", 0.3333, 0.0, 0.4917], ["C", 0.1667, 0.1667, 0.4917], ["C", 0.3333, 0.5, 0.4917], ["C", 0.5, 0.8333, 0.4917], ["C", 0.5, 0.3333, 0.4917], ["C", 0.6667, 0.6667, 0.4917], ["C", 0.8333, 0.0, 0.4917], ["C", 0.6667, 0.1667, 0.4917], ["C", 0.8333, 0.5, 0.4917], ["C", 0.0, 0.8333, 0.4917], ["C", 0.0, 0.3333, 0.4917], ["Si", 0.1667, 0.6667, 0.449], ["Si", 0.3333, 0.0, 0.449], ["Si", 0.1667, 0.1667, 0.449], ["Si", 0.3333, 0.5, 0.449], ["Si", 0.5, 0.8333, 0.449], ["Si", 0.5, 0.3333, 0.449], ["Si", 0.6667, 0.6667, 0.449], ["Si", 0.8333, 0.0, 0.449], ["Si", 0.6667, 0.1667, 0.449], ["Si", 0.8333, 0.5, 0.449], ["Si", 0.0, 0.8333, 0.449], ["Si", 0.0, 0.3333, 0.449], ["C", 1.0, 0.5, 0.4349], ["C", 0.1667, 0.8333, 0.4349], ["C", 0.0, 0.0, 0.4349], ["C", 0.1667, 0.3333, 0.4349], ["C", 0.3333, 0.6667, 0.4349], ["C", 0.3333, 0.1667, 0.4349], ["C", 0.5, 0.5, 0.4349], ["C", 0.6667, 0.8333, 0.4349], ["C", 0.5, 1.0, 0.4349], ["C", 0.6667, 0.3333, 0.4349], ["C", 0.8333, 0.6667, 0.4349], ["C", 0.8333, 0.1667, 0.4349], ["Si", 1.0, 0.5, 0.392], ["Si", 0.1667, 0.8333, 0.392], ["Si", 0.0, 0.0, 0.392], ["Si", 0.1667, 0.3333, 0.392], ["Si", 0.3333, 0.6667, 0.392], ["Si", 0.3333, 0.1667, 0.392], ["Si", 0.5, 0.5, 0.392], ["Si", 0.6667, 0.8333, 0.392], ["Si", 0.5, 1.0, 0.392], ["Si", 0.6667, 0.3333, 0.392], ["Si", 0.8333, 0.6667, 0.392], ["Si", 0.8333, 0.1667, 0.392], ["C", 0.1667, 0.6667, 0.3778], ["C", 0.3333, 0.0, 0.3778], ["C", 0.1667, 0.1667, 0.3778], ["C", 0.3333, 0.5, 0.3778], ["C", 0.5, 0.8333, 0.3778], ["C", 0.5, 0.3333, 0.3778], ["C", 0.6667, 0.6667, 0.3778], ["C", 0.8333, 0.0, 0.3778], ["C", 0.6667, 0.1667, 0.3778], ["C", 0.8333, 0.5, 0.3778], ["C", 0.0, 0.8333, 0.3778], ["C", 0.0, 0.3333, 0.3778], ["H", 0.1667, 0.6667, 0.3536], ["H", 0.3333, 0.0, 0.3536], ["H", 0.1667, 0.1667, 0.3536], ["H", 0.3333, 0.5, 0.3536], ["H", 0.5, 0.8333, 0.3536], ["H", 0.5, 0.3333, 0.3536], ["H", 0.6667, 0.6667, 0.3536], ["H", 0.8333, 0.0, 0.3536], ["H", 0.6667, 0.1667, 0.3536], ["H", 0.8333, 0.5, 0.3536], ["H", 0.0, 0.8333, 0.3536], ["H", 0.0, 0.3333, 0.3536], ["Si", 0.995, 0.4986, 0.0001], ["Si", 0.1651, 0.8323, 0.9987], ["Si", 0.9959, 0.9963, 0.0009], ["Si", 0.1614, 0.3303, 0.9998], ["Si", 0.3365, 0.66, 0.9999], ["Si", 0.329, 0.1643, 0.9994], ["Si", 0.4983, 0.4961, 0.0016], ["Si", 0.6653, 0.8351, 0.0009], ["Si", 0.4937, 0.9949, 0.9988], ["Si", 0.6624, 0.3298, 0.9998], ["Si", 0.8335, 0.6673, 0.0014], ["Si", 0.8333, 0.17, 0.9986], ["C", 0.1676, 0.6645, 0.0127], ["C", 0.3305, 0.9989, 0.0139], ["C", 0.1628, 0.1646, 0.0137], ["C", 0.3304, 0.4941, 0.0146], ["C", 0.4979, 0.831, 0.0139], ["C", 0.4971, 0.3297, 0.0144], ["C", 0.6657, 0.6671, 0.0143], ["C", 0.8316, 0.0015, 0.0139], ["C", 0.6635, 0.1631, 0.013], ["C", 0.8294, 0.4987, 0.0142], ["C", 0.9995, 0.8321, 0.0146], ["C", 0.9983, 0.3339, 0.0144], ["Si", 0.1672, 0.6663, 0.0562], ["Si", 0.3329, 0.9999, 0.0565], ["Si", 0.166, 0.1663, 0.0567], ["Si", 0.3321, 0.4986, 0.0571], ["Si", 0.4996, 0.8332, 0.0568], ["Si", 0.4993, 0.3321, 0.0569], ["Si", 0.6666, 0.6669, 0.0571], ["Si", 0.8329, 0.0007, 0.0568], ["Si", 0.6659, 0.1657, 0.0562], ["Si", 0.8324, 0.4996, 0.057], ["Si", 0.0004, 0.8333, 0.0571], ["Si", 0.9998, 0.3334, 0.0568], ["C", 0.1667, 0.5, 0.0711], ["C", 0.3333, 0.8333, 0.0711], ["C", 0.1667, 1.0, 0.0711], ["C", 0.3333, 0.3333, 0.0711], ["C", 0.5, 0.6667, 0.0711], ["C", 0.5, 0.1667, 0.0711], ["C", 0.6667, 0.5, 0.0711], ["C", 0.8333, 0.8333, 0.0711], ["C", 0.6667, 1.0, 0.0711], ["C", 0.8333, 0.3333, 0.0711], ["C", 0.0, 0.6667, 0.0711], ["C", 0.0, 0.1667, 0.0711], ["Si", 0.1667, 0.5, 0.1139], ["Si", 0.3333, 0.8333, 0.1139], ["Si", 0.1667, 1.0, 0.1139], ["Si", 0.3333, 0.3333, 0.1139], ["Si", 0.5, 0.6667, 0.1139], ["Si", 0.5, 0.1667, 0.1139], ["Si", 0.6667, 0.5, 0.1139], ["Si", 0.8333, 0.8333, 0.1139], ["Si", 0.6667, 1.0, 0.1139], ["Si", 0.8333, 0.3333, 0.1139], ["Si", 0.0, 0.6667, 0.1139], ["Si", 0.0, 0.1667, 0.1139], ["C", 0.1667, 0.6667, 0.1282], ["C", 0.3333, 0.0, 0.1282], ["C", 0.1667, 0.1667, 0.1282], ["C", 0.3333, 0.5, 0.1282], ["C", 0.5, 0.8333, 0.1282], ["C", 0.5, 0.3333, 0.1282], ["C", 0.6667, 0.6667, 0.1282], ["C", 0.8333, 0.0, 0.1282], ["C", 0.6667, 0.1667, 0.1282], ["C", 0.8333, 0.5, 0.1282], ["C", 0.0, 0.8333, 0.1282], ["C", 0.0, 0.3333, 0.1282], ["Si", 0.1667, 0.6667, 0.1709], ["Si", 0.3333, 0.0, 0.1709], ["Si", 0.1667, 0.1667, 0.1709], ["Si", 0.3333, 0.5, 0.1709], ["Si", 0.5, 0.8333, 0.1709], ["Si", 0.5, 0.3333, 0.1709], ["Si", 0.6667, 0.6667, 0.1709], ["Si", 0.8333, 0.0, 0.1709], ["Si", 0.6667, 0.1667, 0.1709], ["Si", 0.8333, 0.5, 0.1709], ["Si", 0.0, 0.8333, 0.1709], ["Si", 0.0, 0.3333, 0.1709], ["C", 1.0, 0.5, 0.185], ["C", 0.1667, 0.8333, 0.185], ["C", 0.0, 0.0, 0.185], ["C", 0.1667, 0.3333, 0.185], ["C", 0.3333, 0.6667, 0.185], ["C", 0.3333, 0.1667, 0.185], ["C", 0.5, 0.5, 0.185], ["C", 0.6667, 0.8333, 0.185], ["C", 0.5, 1.0, 0.185], ["C", 0.6667, 0.3333, 0.185], ["C", 0.8333, 0.6667, 0.185], ["C", 0.8333, 0.1667, 0.185], ["Si", 1.0, 0.5, 0.2278], ["Si", 0.1667, 0.8333, 0.2278], ["Si", 0.0, 0.0, 0.2278], ["Si", 0.1667, 0.3333, 0.2278], ["Si", 0.3333, 0.6667, 0.2278], ["Si", 0.3333, 0.1667, 0.2278], ["Si", 0.5, 0.5, 0.2278], ["Si", 0.6667, 0.8333, 0.2278], ["Si", 0.5, 1.0, 0.2278], ["Si", 0.6667, 0.3333, 0.2278], ["Si", 0.8333, 0.6667, 0.2278], ["Si", 0.8333, 0.1667, 0.2278], ["C", 0.1667, 0.6667, 0.2421], ["C", 0.3333, 0.0, 0.2421], ["C", 0.1667, 0.1667, 0.2421], ["C", 0.3333, 0.5, 0.2421], ["C", 0.5, 0.8333, 0.2421], ["C", 0.5, 0.3333, 0.2421], ["C", 0.6667, 0.6667, 0.2421], ["C", 0.8333, 0.0, 0.2421], ["C", 0.6667, 0.1667, 0.2421], ["C", 0.8333, 0.5, 0.2421], ["C", 0.0, 0.8333, 0.2421], ["C", 0.0, 0.3333, 0.2421], ["H", 0.1667, 0.6667, 0.2663], ["H", 0.3333, 0.0, 0.2663], ["H", 0.1667, 0.1667, 0.2663], ["H", 0.3333, 0.5, 0.2663], ["H", 0.5, 0.8333, 0.2663], ["H", 0.5, 0.3333, 0.2663], ["H", 0.6667, 0.6667, 0.2663], ["H", 0.8333, 0.0, 0.2663], ["H", 0.6667, 0.1667, 0.2663], ["H", 0.8333, 0.5, 0.2663], ["H", 0.0, 0.8333, 0.2663], ["H", 0.0, 0.3333, 0.2663], ["Ta", 0.2967, 0.9347, 0.755], ["N", 0.0016, 0.0024, 0.6604], ["O", 0.9267, 0.5003, 0.7793], ["Y", 0.6891, 0.8193, 0.8059], ["O", 0.6526, 0.9225, 0.8505], ["O", 0.7243, 0.2455, 0.8434], ["Y", 0.2923, 0.7765, 0.934], ["Y", 0.4054, 0.8643, 0.6878], ["O", 0.5923, 0.3433, 0.9014], ["Ta", 0.9331, 0.4191, 0.6978], ["O", 0.4486, 0.7225, 0.9046], ["O", 0.4711, 0.65, 0.8084], ["O", 0.498, 0.4967, 0.9649], ["O", 0.8612, 0.3555, 0.9068], ["O", 0.7682, 0.1978, 0.788], ["O", 0.243, 0.7993, 0.8864], ["O", 0.2979, 0.3573, 0.8306], ["O", 0.6549, 0.3272, 0.9628], ["O", 0.8417, 0.8356, 0.7122], ["O", 0.0901, 0.178, 0.7689], ["Y", 0.14, 0.1398, 0.9299], ["O", 0.4304, 0.0383, 0.7187], ["O", 0.3241, 0.1735, 0.6584], ["O", 0.3586, 0.65, 0.9627], ["O", 0.3176, 0.0864, 0.7801], ["Ta", 0.2751, 0.5121, 0.8176], ["Y", 0.0357, 0.7849, 0.6903], ["Y", 0.0746, 0.5632, 0.8719], ["O", 0.4776, 0.9627, 0.7722], ["Ta", 0.8058, 0.8132, 0.9386], ["O", 0.2588, 0.7551, 0.7267], ["Y", 0.7757, 0.4937, 0.9273], ["O", 0.4761, 0.9803, 0.962], ["O", 0.8289, 0.1421, 0.657], ["Ta", 0.9197, 0.8023, 0.8728], ["N", 0.1976, 0.499, 0.7745], ["Ta", 0.2872, 0.9892, 0.8654], ["N", 0.0931, 0.9153, 0.8488], ["Ta", 0.4622, 0.5795, 0.9298], ["O", 0.9376, 0.6601, 0.8941], ["O", 0.79, 0.7436, 0.8399], ["Ta", 0.1919, 0.3476, 0.7463], ["O", 0.604, 0.4503, 0.721], ["Ta", 0.0025, 0.3535, 0.9348], ["N", 0.2123, 0.8272, 0.6599], ["Ta", 0.4668, 0.846, 0.8692], ["Y", 0.668, 0.6301, 0.6864], ["O", 0.1473, 0.5322, 0.9173], ["N", 0.9599, 0.5826, 0.7199], ["O", 0.8519, 0.1925, 0.9618], ["N", 0.9815, 0.1254, 0.7133], ["Ta", 0.9548, 0.9745, 0.7463], ["Y", 0.9356, 0.7, 0.802], ["O", 0.2952, 0.1092, 0.9003], ["Y", 0.5313, 0.1226, 0.8102], ["O", 0.3856, 0.4153, 0.7657], ["O", 0.1631, 0.8283, 0.9622], ["Ta", 0.5792, 0.4623, 0.7629], ["Y", 0.4897, 0.1572, 0.9321], ["O", 0.8383, 0.6783, 0.9633], ["N", 0.9896, 0.4888, 0.6591], ["O", 0.6709, 0.3609, 0.6562], ["O", 0.0039, 0.218, 0.9069], ["O", 0.9078, 0.5433, 0.8369], ["O", 0.3882, 0.9167, 0.8375], ["Y", 0.5313, 0.2357, 0.6905], ["O", 0.982, 0.9825, 0.9635], ["N", 0.5228, 0.0129, 0.8936], ["O", 0.9775, 0.9209, 0.7878], ["N", 0.6609, 0.6498, 0.9157], ["O", 0.1187, 0.9438, 0.7318], ["O", 0.3215, 0.1647, 0.9623], ["O", 0.3484, 0.4092, 0.909], ["N", 0.0479, 0.3871, 0.8321], ["Y", 0.1822, 0.1185, 0.8112], ["O", 0.673, 0.8399, 0.9627], ["Ta", 0.8279, 0.0014, 0.6843], ["O", 0.6015, 0.3323, 0.7847], ["N", 0.1524, 0.7685, 0.7783], ["Y", 0.4401, 0.3434, 0.8713], ["O", 0.6816, 0.8239, 0.6573], ["O", 0.0925, 0.4224, 0.7209], ["O", 0.2853, 0.2968, 0.7146], ["Ta", 0.88, 0.3679, 0.8147], ["Y", 0.7703, 0.1462, 0.88], ["O", 0.4969, 0.5094, 0.6568], ["O", 0.8442, 0.6743, 0.6574], ["N", 0.3793, 0.1582, 0.841], ["Ta", 0.1037, 0.6021, 0.7534], ["O", 0.1477, 0.3242, 0.962], ["O", 0.7164, 0.6439, 0.7782], ["O", 0.9757, 0.4892, 0.9632], ["N", 0.1635, 0.3292, 0.658], ["O", 0.2925, 0.6341, 0.851], ["Ta", 0.1638, 0.189, 0.6801], ["O", 0.7732, 0.9472, 0.762], ["Y", 0.6789, 0.0836, 0.7451], ["O", 0.7441, 0.2624, 0.7107], ["O", 0.5167, 0.0453, 0.6573], ["O", 0.6464, 0.9409, 0.7049], ["N", 0.9195, 0.927, 0.9041]]}, "definitions": "The barrier for holes is the channel's valence edge less the insulator's, and that for electrons is the insulator's conduction edge less the channel's. By our own rule, the glass's valence edge passes over one filled level for every 20 anions, which in oxides usually puts it 0.2 to 0.7 eV under the highest, and with nitrogen can put it further. Its conduction edge passes over up to as many empty levels that are spread over fewer than ten atoms.", "run_times": ["r²SCAN and HSE06 on the channel's crystal (8 atoms): 8 s on 16 vCPUs (Intel Xeon).", "melt, quench and vibrations of the glass with PET-MAD, 6 runs (96 atoms): 1,763 to 1,909 s each on 4 vCPUs (AMD EPYC).", "r²SCAN relaxation of the glass in the DFT code, 6 runs (96 atoms): 224 to 986 s each on 16 vCPUs (Intel Xeon).", "levels of the glass in the DFT code, once with HSE06 and twice with dielectric-dependent PBE0, 6 runs (96 atoms): 315 to 488 s each on 16 vCPUs (Intel Xeon).", "melt and quench of the insulator on the channel with PET-MAD, 10 runs (269 atoms): 802 to 1,471 s each on 16 vCPUs (AMD EPYC, Intel Xeon).", "r²SCAN relaxation of the stack in the DFT code, 10 runs (365 atoms): 210 to 545 s each on 16 vCPUs (Intel Xeon)."]}